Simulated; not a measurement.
{"formula": "NbFeB", "space_group": "P-62m", "property": "electric field gradients and quadrupole couplings", "method": {"name": "r²SCAN", "program": "dft", "known_error": "In our tests on 74 crystals, none a known magnet or with a U, 83 quadrupole couplings lay typically 10% from the measured ones, but small ones can be far off, and in four salts with nearly degenerate d orbitals Fe's Mössbauer splittings were mostly 1.6 to 3 times too large."}, "notes": ["The gradients are for atoms at rest. Vzz is the tensor's principal value of largest size. A coupling is the size of eQVzz/h, for the isotope's tabulated quadrupole moment Q (Stone, IAEA, INDC(NDS)-0833, 2021). A site's number counts its element's sites in the structure's order.", "The remaining notes are on the crystal's structure and ground state.", "A real form can lie above another if it is made at high pressure or temperature. DFT can also misrank two forms, as r²SCAN puts rutile above anatase, and hcp Co above bcc.", "r²SCAN puts the magnetic metals Cr, Fe and Co too low in energy beside many of their compounds, so one that has been made can seem unstable, most of all where that element is among its competing phases.", "r²SCAN can give a metal moments that are too large, or that the real one lacks, and can choose the wrong order."], "caution": "Some of these results are doubtful; see the notes after them.", "structure": {"cell": {"a": 6.036, "c": 3.171}, "sites": [["Nb", "3f", 0.4094, 0, 0], ["Fe", "3g", 0.7569, 0, 0.5], ["B", "1a", 0, 0, 0], ["B", "2d", "1/3", "2/3", 0.5]], "relaxed_in": "r²SCAN", "starting_structure": "a calculated one from the Materials Project"}, "values": {"sites": {"Nb": {"Vzz_1e21_V_per_m2": -1.49, "asymmetry": 0.44, "isotope": "93Nb", "quadrupole_coupling_size_MHz": 11.5, "highest_NQR_line_MHz": 1.89}, "Fe": {"Vzz_1e21_V_per_m2": -1.52, "asymmetry": 0.14}, "B1": {"Vzz_1e21_V_per_m2": 0.05, "asymmetry": 0.49, "Vzz_axis": "at right angles to c", "isotope": "11B", "quadrupole_coupling_size_MHz": 0.051, "highest_NQR_line_MHz": 0.026}, "B2": {"Vzz_1e21_V_per_m2": -0.02}}}, "ground_state": {"method": "r²SCAN", "program": "dft", "energy_above_hull_meV_per_atom": 62, "magnetic_order": "ferrimagnetic"}, "notes_on_the_results": {"notes": ["By Löwdin's projections, B1's p orbital along the axis of Vzz holds 0.97 electrons, and the two across it 0.96 each on average; B2's p orbital along the axis of Vzz holds 0.95 electrons, and the two across it 0.92 each on average. These counts move charge from anions to cations, so they compare only between sites with like neighbours, and to about 0.03 electron. So small an imbalance says little about the gradient.", "At Nb and Fe, a coarser mesh of k-points may change the gradient by up to a quarter, or by 0.04 × 10²¹ V/m² where it is small.", "At B2 the asymmetry comes out as 0.43, with Vzz at right angles to c (towards a neighbouring Fe), and 11B's coupling and highest NQR line as 0.023 and 0.012 MHz. Only Vzz is given as a value, and it shows only that the gradient is near zero, since in a metal so small a one may be mostly the k-mesh's noise.", "The gradients are those of the magnetic state, whose order, uneven filling of the orbitals or slight distortion can give a site a gradient or an asymmetry that the structure's symmetry forbids. Where it makes a site's atoms differ, the largest is given. Vzz runs from −1.49 to −0.63 at Nb and from −1.52 to −0.10 at Fe. An NQR line leaves out the hyperfine field of that order, which would split it.", "The remaining notes are on the crystal's structure and ground state.", "Another structure of this formula, one built by analogy in space group Cmcm, lies 9 meV per atom below the crystal.", "A non-collinear magnetic order, of which none was calculated, is likely to be lower.", "In its magnetic order, a distortion shifts atoms by up to 0.01 Å, which is averaged out in the structure that is given."]}, "run_times": {"this_property": ["r²SCAN single point with electric field gradients, 2 runs (9 atoms, spin-polarised): 64 s (1,836 k-points) and 1.9 min (4,104 k-points) on 16 vCPUs (AMD EPYC).", "r²SCAN single point (9 atoms, 864 k-points, spin-polarised): 51 s on 16 vCPUs (AMD EPYC).", "Together these used 61 vCPU-minutes."]}}